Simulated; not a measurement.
{"formula": "C11H20PPd", "space_group": "P-1", "property": "relaxed structure and formation energy", "method": {"name": "r²SCAN+rVV10", "program": "dft", "known_error": "On molecular and organic crystals with hydrogen in our tests, none with a Hubbard U, it put 14 formation energies 0.1 eV per atom below their measured enthalpies, and made volumes 5% too small, on average. Its competing phases and elements may have used any of our builds. Put on one zero, their energies agreed within 0.13 meV per atom in nine of ten, but about one magnetic run in fifty ended in another state."}, "notes": ["The hull is built from a list of measured and predicted phases of these elements, in the same method. Most of those were relaxed by a learned potential and then loosely by DFT, which in a few left the potential's cell as it was.", "In our tests the cohesive energies of 22 transition metals missed by 0.4 eV per atom on average, and a compound carries its elements' errors in proportion.", "The formation energy leaves out zero-point energy, which matters with so much hydrogen.", "The cohesive energy is relative to free atoms, and not to free molecules.", "An organic compound can lie far above the hull and still keep, since its bonds change only over high barriers.", "The groups are judged by their atoms' distances, and leave out bonds to metals.", "A label such as C1 counts that element's sites, in the structure's order.", "Our list of phases has no other structure of this formula, so none was compared.", "In a crystal of molecules, the gap in r²SCAN+rVV10 was typically 35 to 45% narrower than by G₀W₀ in our tests."], "structure": {"cell": {"a": 8.194, "b": 8.303, "c": 9.5, "alpha": 87.48, "beta": 75.89, "gamma": 63.05}, "sites": [["Pd", "2i", 0.077, 0.0467, 0.0919], ["C", "2i", 0.0314, 0.38, 0.3184], ["C", "2i", 0.026, 0.2798, 0.964], ["C", "2i", 0.0699, 0.1651, 0.8378], ["C", "2i", 0.1018, 0.8007, 0.1974], ["C", "2i", 0.161, 0.6013, 0.5972], ["C", "2i", 0.1786, 0.6141, 0.9949], ["C", "2i", 0.2538, 0.6616, 0.0906], ["C", "2i", 0.2517, 0.0234, 0.4011], ["C", "2i", 0.4158, 0.1636, 0.1566], ["C", "2i", 0.4238, 0.8375, 0.3606], ["C", "2i", 0.4859, 0.2448, 0.2549], ["P", "2i", 0.1963, 0.1481, 0.24], ["H", "2i", 0.0173, 0.4672, 0.2277], ["H", "2i", 0.0952, 0.4228, 0.3882], ["H", "2i", 0.1098, 0.8259, 0.3056], ["H", "2i", 0.1206, 0.3291, 0.9841], ["H", "2i", 0.1266, 0.0085, 0.458], ["H", "2i", 0.1508, 0.6765, 0.4997], ["H", "2i", 0.2094, 0.0885, 0.7672], ["H", "2i", 0.2212, 0.6523, 0.6644], ["H", "2i", 0.2578, 0.5191, 0.8997], ["H", "2i", 0.2599, 0.4596, 0.5618], ["H", "2i", 0.2712, 0.1055, 0.4765], ["H", "2i", 0.4028, 0.6095, 0.0848], ["H", "2i", 0.3909, 0.2433, 0.0622], ["H", "2i", 0.3884, 0.3875, 0.2875], ["H", "2i", 0.3769, 0.7648, 0.8031], ["H", "2i", 0.4195, 0.7677, 0.2678], ["H", "2i", 0.4304, 0.7513, 0.4512], ["H", "2i", 0.4446, 0.1511, 0.6692], ["H", "2i", 0.5042, 0.1727, 0.3534], ["H", "2i", 0.4756, 0.973, 0.8874]], "relaxed_in": "r²SCAN+rVV10", "before_relaxation": {"source": "a measured one from the Crystallography Open Database", "space_group": "P-1", "cell": {"a": 8.28, "b": 8.448, "c": 9.682, "alpha": 88.23, "beta": 76.55, "gamma": 63.36}, "sites": [["Pd", "2i", 0.076, 0.048, 0.089], ["C", "2i", 0.0259, 0.3758, 0.3183], ["C", "2i", 0.028, 0.2743, 0.963], ["C", "2i", 0.07, 0.1607, 0.8411], ["C", "2i", 0.0983, 0.8098, 0.1931], ["C", "2i", 0.1615, 0.6116, 0.6011], ["C", "2i", 0.1731, 0.6228, 0.9971], ["C", "2i", 0.2472, 0.6721, 0.0894], ["C", "2i", 0.2516, 0.0298, 0.3944], ["C", "2i", 0.4035, 0.1745, 0.157], ["C", "2i", 0.4229, 0.8493, 0.3556], ["C", "2i", 0.4732, 0.2568, 0.2533], ["P", "2i", 0.1923, 0.1514, 0.2377], ["H", "2i", 0.0062, 0.459, 0.2425], ["H", "2i", 0.0793, 0.4132, 0.3847], ["H", "2i", 0.103, 0.833, 0.2836], ["H", "2i", 0.111, 0.313, 0.977], ["H", "2i", 0.144, 0.0122, 0.4474], ["H", "2i", 0.145, 0.6835, 0.5193], ["H", "2i", 0.189, 0.094, 0.782], ["H", "2i", 0.2114, 0.6558, 0.6646], ["H", "2i", 0.2422, 0.5349, 0.9191], ["H", "2i", 0.2485, 0.4874, 0.5674], ["H", "2i", 0.2743, 0.1028, 0.4583], ["H", "2i", 0.3762, 0.6238, 0.0862], ["H", "2i", 0.3802, 0.2476, 0.0752], ["H", "2i", 0.3816, 0.381, 0.2825], ["H", "2i", 0.4077, 0.7483, 0.7987], ["H", "2i", 0.4124, 0.7855, 0.278], ["H", "2i", 0.4315, 0.7799, 0.439], ["H", "2i", 0.465, 0.1336, 0.6751], ["H", "2i", 0.4903, 0.1906, 0.338], ["H", "2i", 0.4951, 0.945, 0.8814]]}}, "values": {"formation_energy_eV_per_atom": -0.098, "energy_above_hull_meV_per_atom": 128, "cohesive_energy_eV_per_atom": 4.33, "band_gap_eV": 2.41, "gap_is_direct": false, "least_direct_gap_eV": 2.47, "density_g_per_cm3": 1.73, "volume_Å3_per_atom": 8.44, "magnetic_order": "none", "covalent_groups_of_non_metals_per_formula_unit": {"C6H15P": 1, "C5H5": 1}, "dimensions_of_bonding": 0, "is_polar": false, "nearest_neighbours_Å": {"C–H": 1.08, "C–P": 1.83, "Pd–C": 2.17}, "neighbours": {"Pd": "4 C (2 at 2.17 to 2.18 and 2 at 2.53 to 2.57 Å), 1 P at 2.27 Å and 1 Pd at 2.71 Å [2 more C at 2.85 to 2.88 Å]", "C1, C8 and C9": "2 H at 1.09 to 1.10 Å (106 to 107° apart), 1 C at 1.52 to 1.53 Å and 1 P at 1.83 to 1.84 Å (C–C–P 112 to 116°)", "C2 and C4": "1 H at 1.08 Å, 2 C at 1.43 to 1.45 Å (C–C–C 106 to 107°) and 1 Pd at 2.17 to 2.18 Å", "C3": "1 H at 1.08 Å, 2 C at 1.43 Å (C–C–C 109°) and 2 Pd at 2.53 and 2.57 Å", "C5, C10 and C11": "3 H at 1.09 Å and 1 C at 1.52 to 1.53 Å", "C6 and C7": "1 H at 1.08 Å and 2 C at 1.37 to 1.45 Å (C–C–C 109°)", "P": "3 C (1 at 1.83 and 2 at 1.84 Å) and 1 Pd at 2.27 Å", "H1, H2, H3, H4, H5, H6, H7, H8, H9, H10, H11, H12, H13, H14, H15, H16, H17, H18, H19 and H20": "1 C at 1.08 to 1.10 Å"}, "lowest_mixture_of_other_formulas": [{"formula": "CH4", "space_group": "I-43m", "share_of_atoms": 0.758, "formation_energy_eV_per_atom": -0.258, "structure_is_from": "the Materials Project"}, {"formula": "C", "share_of_atoms": 0.182}, {"formula": "PdP2", "space_group": "C2/c", "share_of_atoms": 0.036, "formation_energy_eV_per_atom": -0.493, "structure_is_from": "the Materials Project"}, {"formula": "Pd3P", "space_group": "Pnma", "share_of_atoms": 0.024, "formation_energy_eV_per_atom": -0.513, "structure_is_from": "the Materials Project"}], "energy_above_that_mixture_meV_per_atom": 128}, "measured": ["Measured at 150 K: a = 8.280 Å, b = 8.448 Å, c = 9.682 Å, α = 88.23°, β = 76.55° and γ = 63.36° (Chalkley et al., Organometallics, 2013; COD 4081081). The relaxed volume is 5.0% smaller. In the measured cell, the relaxed fractional coordinates put every atom but H within 0.12 Å of its measured place, and every H within 0.27 Å. A measured place of H is often rough, above all where it was found with X-rays, which hardly see H and put it too near the atom that it is bonded to."], "notes_on_the_results": {"notes": ["DFT reaches this structure both by itself and after a learned potential has taken the relaxation's first steps. No distortion of lower symmetry was looked for, except any that an order of spins or orbitals brings, so the crystal may be unstable against one.", "Its volume ends 5% smaller than in the measured structure from which it began. The calculation leaves out thermal and zero-point expansion.", "Through its 4 C, Pd shares an edge with 1 Pd. Through its 3 C, P shares no corner.", "The strongest bonds, judged by their lengths, form separate Pd₂C₂₂P₂H₄₀ groups, and the shortest contact between those is H–H at 2.10 Å. Between atoms other than H it is C–C at 3.56 Å.", "The formation energy is relative to fcc Pd (ferromagnetic in r²SCAN+rVV10, unlike the real metal; the moments lower that metal by about 10 meV per Pd atom), graphite, black P (measured enthalpies usually start from red P or else from white P, which lies higher) and H₂ molecules.", "No moments survive from a start with parallel spins.", "The band gap is indirect, from the zone-boundary point k = (0.5, 0.5, 0.5) to the zone-boundary point k = (0, 0, 0.5). The least direct gap lies at the zone-boundary point k = (0, 0, 0.5). Here k is in the reciprocal axes of the conventional cell."]}, "run_times": {"relaxation_and_ground_state": ["The learned potential PET-MAD, first guess at the structure, which DFT may not use (66 atoms): 23 s on 4 vCPUs (Intel Xeon).", "r²SCAN+rVV10 single point, 2 runs (66 atoms, 18 k-points, spin-polarised): 10 to 14 s each on 16 vCPUs (AMD EPYC).", "r²SCAN+rVV10 relaxation, 4 runs (66 atoms): from 16 s (18 k-points, 7 steps) to 34 s (18 k-points, 13 steps) on 16 vCPUs (AMD EPYC), summing to 91 s.", "r²SCAN+rVV10 single point with band energies, 3 runs (66 atoms, 18 k-points): from 12 s (bands at 15 k-points) to 26 s (bands at 97 k-points) on 16 vCPUs (AMD EPYC), summing to 51 s.", "Together these used 46 vCPU-minutes."]}}